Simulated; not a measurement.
{"formula": "Ba5Ga5Sb", "space_group": "P-6m2", "property": "Mössbauer parameters", "of": {"nucleus": "121Sb"}, "method": {"name": "r²SCAN", "program": "dft", "known_error": "In our tests its isomer shifts missed 16 measured ones by 0.5 mm/s on average, and its quadrupole couplings missed 83 measured ones of various elements, three of them Sb's, by 10% in the median."}, "notes": ["The parameters are for atoms at rest. Velocities are for the γ ray of 37.13 keV. The coupling is eQVzz, for the ground level's tabulated quadrupole moment Q of −543 mb (Stone, IAEA, INDC(NDS)-0833, 2021).", "The isomer shift is against InSb, from the density at the nucleus by a straight line that is fitted to the measured shifts of 16 sites. In our tests that line put InSb itself at +0.47 mm/s, and not at zero. How well it ranks similar crystals hasn't been tested.", "Spin–orbit coupling is left out, which can move the gradients at and beside Sb. In our tests it moved some heavy elements' by next to nothing, and Bi's in Bi₂Se₃ by over half."], "structure": {"cell": {"a": 5.991, "c": 10.937}, "sites": [["Ba", "1a", 0, 0, 0], ["Ba", "2h", "1/3", "2/3", 0.3283], ["Ba", "2i", "2/3", "1/3", 0.2177], ["Ga", "2g", 0, 0, 0.3251], ["Ga", "3k", 0.8192, 0.1808, 0.5], ["Sb", "1c", "1/3", "2/3", 0]], "relaxed_in": "r²SCAN", "starting_structure": "a calculated one, made by putting other elements into a structure from the Materials Project or the Crystallography Open Database and relaxing it with the learned potential PET-OMat"}, "values": {"sites": {"Sb": {"isomer_shift_mm_per_s": 0.91, "quadrupole_coupling_mm_per_s": 0.66, "Vzz_1e21_V_per_m2": -1.5, "asymmetry": 0, "Vzz_axis": "along c (towards a neighbouring Ba)"}}}, "ground_state": {"method": "r²SCAN", "program": "dft", "energy_above_hull_meV_per_atom": 16, "magnetic_order": "none"}, "notes_on_the_results": {"notes": ["By Löwdin's projections, Sb's valence shell holds 1.54 s and 3.89 p electrons, of which the p orbital along the axis of Vzz holds 1.28 electrons, and the two across it 1.30 each on average. These counts move charge from anions to cations, so they compare only between sites with like neighbours, and to about 0.03 electron. In our tests an imbalance of under 0.2 electron followed the gradient poorly. In a few test crystals an s electron was worth about −19 mm/s of shift, and a p electron +1."]}, "run_times": {"this_property": ["r²SCAN single point with electric field gradients (11 atoms, 726 k-points): 10 s on 16 vCPUs (AMD EPYC).", "r²SCAN single point with electric field gradients (11 atoms, 405 k-points): 36 s on 4 vCPUs (AMD EPYC).", "r²SCAN single point (11 atoms, 405 k-points): 45 s on 4 vCPUs (AMD EPYC).", "Together these used 8.1 vCPU-minutes."]}}